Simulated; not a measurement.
{"series": "Rh(EtCp)(CO)2* + O* → Rh(EtCp)(CO)* + CO2* (EtCp is ethylcyclopentadienyl, C7H9) on Rh(111)", "what_changes": "the layer that covers the face", "about": "These values are gathered from the members' own records, and the series may have further members that aren't given here. A pair of members is compared in the methods that have both. The methods disagree on it if two put it in opposite orders, each by more than any stated margin, and it's otherwise too close to tell if one is within that margin. Signs are counted likewise. A percentage is null where the mean size is within the margin. Agreement between methods doesn't show that they're right.", "quantities": [{"quantity": "the top above the reactants, in eV", "methods_and_checks": ["Plane-wave PAW DFT. rev-vdW-DF2 made the structures and vibrations, from starts that learned potentials proposed, and r²SCAN+rVV10, optB88-vdW and RPBE are single points on those structures. optB88-vdW is close kin to rev-vdW-DF2, so their agreement shows little. RPBE has no dispersion, so it binds large fragments too weakly, to the slab and to each other. A star marks what is adsorbed. Energies are electronic, with no zero-point energy unless they say so. PET-MAD ran with D3 dispersion. A covered cell keeps its whole layer, and no barrier to getting through that is counted. Against 15 barriers of small molecules on Ru, Rh, Ir and NiAl, derived from measurements (three are those of functionals that match molecular beams, one of them RPBE), the mean absolute error was 0.41 eV (46% of the mean size) in rev-vdW-DF2, 0.50 (55%) in r²SCAN+rVV10, 0.35 (39%) in optB88-vdW and 0.16 (18%) in RPBE. On average rev-vdW-DF2 put the 7 from the gas 0.56 eV (77%) too low, the 5 splittings on the surface 0.29 eV (31%) too low and the 3 recombinations 0.28 eV (22%) too high. In rev-vdW-DF2, 29 differences between them of over 0.2 eV (0.87 on average) were 58% off, and 86% had the right sign. So rev-vdW-DF2 missed our pass mark (0.2 eV and 25%, with differences under 50% off and 85% right in sign). RPBE met it. Trends between faces are barely tested. No measured case had a halogen, a precursor or a large ligand, or was on Mo or a silicide. That check is of clean faces. Among spectators only two values were checked, water's binding among O on Ru and CO's barrier to burning among O on Rh (with 0.44 of a layer, against the measured 0.5), and the mean absolute error was 0.18 eV (20% of the mean size) in rev-vdW-DF2, 0.33 (37%) in r²SCAN+rVV10, 0.18 (21%) in optB88-vdW and 0.27 (30%) in RPBE. These are too few for a pass."], "members": [{"member": "none", "rev-vdW-DF2": 1.3, "r²SCAN+rVV10": 1.4, "optB88-vdW": 1.3, "RPBE": 1.42}, {"member": "O*, 12 in the cell, or 7.6 a nm²", "note": "Its own record lists doubts. ", "rev-vdW-DF2": 0.96, "r²SCAN+rVV10": 1.05, "optB88-vdW": 0.95, "RPBE": 1.32}], "agreement": {"margin": 0.05, "all methods but RPBE": {"on_each_member's_sign": {"agree": 2, "disagree": 0}, "on_each_pair's_order": {"agree": 1, "disagree": 0}}, "all methods": {"on_each_member's_sign": {"agree": 2, "disagree": 0}, "on_each_pair's_order": {"agree": 1, "disagree": 0}}, "r²SCAN+rVV10 against rev-vdW-DF2": {"on_each_member's_sign": {"agree": 2, "disagree": 0}, "on_each_pair's_order": {"agree": 1, "disagree": 0}, "mean_difference": 0.095, "mean_absolute_difference_as_percent_of_the_mean_size": 8.4, "mean_absolute_difference_in_changes_between_members_as_percent_of_their_mean_size": 2.9}, "optB88-vdW against rev-vdW-DF2": {"on_each_member's_sign": {"agree": 2, "disagree": 0}, "on_each_pair's_order": {"agree": 1, "disagree": 0}, "mean_difference": -0.005, "mean_absolute_difference_as_percent_of_the_mean_size": 0.4, "mean_absolute_difference_in_changes_between_members_as_percent_of_their_mean_size": 2.9}, "RPBE against rev-vdW-DF2": {"on_each_member's_sign": {"agree": 2, "disagree": 0}, "on_each_pair's_order": {"agree": 1, "disagree": 0}, "mean_difference": 0.24, "mean_absolute_difference_as_percent_of_the_mean_size": 21.2, "mean_absolute_difference_in_changes_between_members_as_percent_of_their_mean_size": 70.6}}}]}